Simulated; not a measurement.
{"formula": "Bi4Al7CrO18", "space_group": "P2", "property": "effective masses", "method": {"name": "r²SCAN+U without spin–orbit coupling or phonons, as the bare bands' conductivity masses, averaged over each edge's carriers at 300 K", "program": "The DFT code and BoltzTraP2 26.3.1"}, "notes": ["A carrier's mass is the harmonic mean over directions.", "The distance to the next band is the least at one k-point, among the states within 0.1 eV of the edge.", "A density-of-states mass is that of one band with both spins which would hold as many carriers.", "Spin–orbit coupling on its heavy atoms can change the masses markedly.", "The moments are held in their order, which a real crystal may have lost at 300 K. Another order, even of nearly the same energy, can halve or double a heavy mass.", "These masses can depend strongly on the U, and with the same U two codes differed by a quarter in one of our tests. Real carriers in such a crystal may hop as small polarons, which are left out.", "Coordinates of k are in the reciprocal axes of the conventional cell.", "The remaining notes are on the crystal's structure and ground state.", "In our tests on oxides, the gap in r²SCAN with a U missed measured ones by 0.5 eV on average, and was about as often too wide as too narrow.", "With spin–orbit coupling a gap in r²SCAN+U is usually too narrow, so it needn't be nearer the real one than the gap without.", "r²SCAN+U can choose the wrong magnetic order, or give one to a crystal that really has none."], "caution": "Some of these results are doubtful; see the notes after them.", "structure": {"cell": {"a": 7.76, "b": 5.742, "c": 8.148, "beta": 90.08}, "sites": [["Bi", "2e", 0.1703, 0.0003, 0.6687], ["Bi", "2e", 0.327, 0, 0.1669], ["Al", "1a", 0, 0.2636, 0], ["Al", "1a", 0, 0.7408, 0], ["Al", "1d", 0.5, 0.7408, 0.5], ["Al", "2e", 0.1464, 0.5033, 0.3379], ["Al", "2e", 0.3505, 0.5044, 0.8403], ["Cr", "1d", 0.5, 0.2599, 0.5], ["O", "1b", 0, 0.5021, 0.5], ["O", "1c", 0.5, 0.5098, 0], ["O", "2e", 0.1237, 0.7512, 0.2059], ["O", "2e", 0.1265, 0.2537, 0.2068], ["O", "2e", 0.1375, 0.5023, 0.9149], ["O", "2e", 0.1417, 0.0021, 0.933], ["O", "2e", 0.3539, 0.9923, 0.4315], ["O", "2e", 0.3596, 0.5125, 0.4108], ["O", "2e", 0.3708, 0.2518, 0.7133], ["O", "2e", 0.3719, 0.7504, 0.7072]], "relaxed_in": "r²SCAN+U (U = 1 eV on Cr)", "starting_structure": "a calculated one from the Materials Project"}, "values": {"electron_mass_mₑ": 0.61, "electron_masses_by_direction_mₑ": {"along b": 0.49, "at 4° from a": 0.51, "at 4° from the normal to the ab plane": 1.1}, "electron_density_of_states_mass_mₑ": 0.49, "effective_density_of_conduction_states_at_300_K_per_cm3": 8.7e+18, "conduction_bottom_at": "zone-boundary point k = (0, 0.5, 0)", "distance_to_the_next_conduction_band_of_its_spin_eV": 0.81, "distance_to_the_conduction_bottom_of_the_other_spin_eV": 0.02, "hole_mass_mₑ": 8.0, "hole_masses_by_direction_mₑ": {"at 15° from the normal to the ab plane": 4.5, "along b": 12, "at 15° from a": 14}, "hole_density_of_states_mass_mₑ": 4.3, "effective_density_of_valence_states_at_300_K_per_cm3": 2.3e+20, "valence_top_at": "Γ", "distance_to_the_next_valence_band_of_its_spin_eV": 0.0, "distance_to_the_valence_top_of_the_other_spin_eV": 0.78}, "ground_state": {"method": "r²SCAN+U", "program": "dft", "energy_above_hull_meV_per_atom": 0, "magnetic_order": "ferromagnetic", "kind_of_order_is_decided_in_this_method": false}, "notes_on_the_results": {"notes": ["The remaining notes are on the crystal's structure and ground state.", "The magnetic order is undecided, since the lowest states are too close to rank with confidence.", "The gap depends on the order: in r²SCAN+U and on the same k-points, another state, with opposed spins and no net moment, has a gap that is 0.09 eV wider."], "on_the_method": {"known_error": "We have no test on magnets or on bands as narrow as its holes', whose masses depend strongly on the functional and the U, and whose real carriers often hop as small polarons."}}, "run_times": {"this_property": ["r²SCAN+U single point with band energies, 6 runs (30 atoms, 128 k-points, spin-polarised): from 52 s (bands at 12 k-points) to 3.7 min (bands at 320 k-points) on 16 vCPUs (AMD EPYC), summing to 12 min.", "BoltzTraP2, band interpolation and Boltzmann transport (30 atoms, 7 bands, 427 irreducible k-points): 18 s on 4 vCPUs (AMD EPYC).", "Together these used 3.3 vCPU-hours."]}}